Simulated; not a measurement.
{"formula": "Rb3Ag2SrF9", "space_group": "C2/m", "property": "band gap", "method": {"name": "HSE06, without phonons or spin–orbit coupling", "program": "dft", "known_error": "We have no test on such magnets, and in our tests on 44 magnetic insulators of 3d metals HSE06 missed the measured gap by 0.7 eV on average."}, "notes": ["Whether the gap is direct is judged in the zone of the magnetic cell, which is twice as large as the crystal's primitive cell and folds its bands.", "The remaining notes are on the crystal's structure and ground state.", "r²SCAN can choose the wrong magnetic order, or give one to a crystal that really has none."], "structure": {"cell": {"a": 10.848, "b": 6.326, "c": 7.861, "beta": 90.87}, "sites": [["Rb", "2a", 0, 0, 0], ["Rb", "4i", 0.3349, 0, 0.3115], ["Ag", "4i", 0.3325, 0, 0.8445], ["Sr", "2c", 0, 0, 0.5], ["F", "2b", 0, 0.5, 0], ["F", "4e", 0.25, 0.25, 0], ["F", "4i", 0.1644, 0, 0.6967], ["F", "8j", 0.0902, 0.2554, 0.3246]], "relaxed_in": "r²SCAN", "starting_structure": "a calculated one from the Alexandria database"}, "values": {"band_gap_eV": 0.8, "gap_type": "direct", "least_direct_gap_eV": 0.8, "sizes_of_the_largest_moments_within_atomic_spheres_μB": {"Ag": 0.63, "F": 0.11}}, "ground_state": {"method": "r²SCAN", "program": "dft", "energy_above_hull_meV_per_atom": 54, "band_gap_eV": 0.31, "magnetic_order": "antiferromagnetic"}, "notes_on_the_results": {"notes": ["The remaining notes are on the crystal's structure and ground state.", "The crystal's relaxation began in space group P-3m1 with 15 atoms in the primitive cell, and didn't keep that symmetry."]}, "run_times": {"this_property": ["HSE06 single point with band energies (30 atoms, 18 k-points, bands at 9 k-points, spin-polarised): 2.1 min on 16 vCPUs (Intel Xeon).", "HSE06 single point with band energies (30 atoms, 18 k-points, bands at 9 k-points, spin-polarised): 1.9 min on 32 vCPUs (Intel Xeon).", "PBEsol+U single point, 2 runs (30 atoms, 8 k-points, spin-polarised): 9 to 11 s each on 4 vCPUs (AMD EPYC).", "PBEsol+U search for the lowest filling of the orbitals (30 atoms, 8 k-points, spin-polarised, light settings): 3.0 min on 4 vCPUs (AMD EPYC).", "Together these used 1.8 vCPU-hours."]}}